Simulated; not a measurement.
{"formula": "MnRh4Ga5", "space_group": "P4/mmm", "property": "relaxed structure and formation energy", "method": {"name": "r²SCAN", "program": "dft", "known_error": "On magnetic metals in our tests, it missed measured formation enthalpies by 0.08 eV per atom and volumes by 2% on average. Its competing phases and elements may have used any of our builds. Put on one zero, their energies agreed within 0.13 meV per atom in nine of ten, but about one magnetic run in fifty ended in another state."}, "notes": ["A learned potential took the relaxation's first steps, and DFT finished it. No distortion of lower symmetry was looked for, except any that an order of spins or orbitals brings, so the crystal may be unstable against one.", "The hull is built from a list of measured and predicted phases of these elements, in the same method. Most of those were relaxed by a learned potential and then loosely by DFT, which in a few left the potential's cell as it was.", "In our tests the cohesive energies of 22 transition metals missed by 0.4 eV per atom on average, and a compound carries its elements' errors in proportion.", "The states at the Fermi level are averaged over about 0.1 eV.", "A label such as Rh1 counts that element's sites, in the structure's order.", "The formation energy is relative to antiferromagnetic δ-Mn (lower in r²SCAN than its usual form), fcc Rh and α-Ga.", "Our list of phases has no other structure of this formula, so none was compared.", "r²SCAN can give a metal moments that are too large, or that the real one lacks, and can choose the wrong order."], "caution": "Some of these results are doubtful; see the notes after them.", "values": {"formation_energy_eV_per_atom": -0.61, "energy_above_hull_meV_per_atom": 38, "cohesive_energy_eV_per_atom": 4.53, "band_gap_eV": 0.0, "states_at_fermi_level_per_eV_per_atom": 0.29, "unenhanced_sommerfeld_coefficient_mJ_per_K2_per_mol_of_atoms": 0.69, "density_g_per_cm3": 9.92, "volume_Å3_per_atom": 13.65, "magnetic_order": "ferromagnetic", "kind_of_order_is_decided_in_this_method": false, "net_moment_μB_per_formula_unit": 2.79, "dimensions_of_bonding": 3, "is_polar": false, "nearest_neighbours_Å": {"Rh–Ga": 2.58, "Mn–Ga": 2.65}, "neighbours": {"Mn": "8 Ga at 2.65 Å and 4 Mn at 2.97 Å", "Rh1": "8 Ga (4 at 2.58 and 4 at 2.62 Å) and 5 Rh (4 at 2.97 and 1 at 3.05 Å)", "Rh2": "8 Ga (4 at 2.59 and 4 at 2.61 Å) and 6 Rh (4 at 2.97, 1 at 3.03 and 1 at 3.05 Å)", "Ga1": "8 Rh at 2.59 Å and 4 Ga at 2.97 Å", "Ga2": "4 Rh at 2.62 Å, 4 Mn at 2.65 Å and 4 Ga at 2.97 Å", "Ga3": "8 Rh (4 at 2.58 and 4 at 2.61 Å) and 4 Ga at 2.97 Å"}, "shortest_distances_of_other_pairs_Å": {"Mn–Rh": 3.2}, "lowest_mixture_of_other_formulas": [{"formula": "Rh3Ga5", "space_group": "P-1", "share_of_atoms": 0.457, "formation_energy_eV_per_atom": -0.633, "structure_is_from": "the Materials Project"}, {"formula": "MnRh4Ga3", "space_group": "R-3m", "share_of_atoms": 0.457, "formation_energy_eV_per_atom": -0.741, "structure_is_by_analogy": true}, {"formula": "MnGa", "space_group": "P4/mmm", "share_of_atoms": 0.086, "formation_energy_eV_per_atom": -0.236, "structure_is_from": "the Materials Project"}], "energy_above_that_mixture_meV_per_atom": 38}, "structure": {"cell": {"a": 2.966, "c": 15.515}, "sites": [["Mn", "1a", 0, 0, 0], ["Rh", "2g", 0, 0, 0.2062], ["Rh", "2g", 0, 0, 0.4025], ["Ga", "1d", 0.5, 0.5, 0.5], ["Ga", "2h", 0.5, 0.5, 0.1048], ["Ga", "2h", 0.5, 0.5, 0.3025]], "relaxed_in": "r²SCAN", "before_relaxation": {"source": "a calculated one from the Alexandria database", "space_group": "P4/mmm", "cell": {"a": 2.989, "c": 15.603}, "sites": [["Mn", "1a", 0, 0, 0], ["Rh", "2g", 0, 0, 0.2024], ["Rh", "2g", 0, 0, 0.401], ["Ga", "1d", 0.5, 0.5, 0.5], ["Ga", "2h", 0.5, 0.5, 0.1007], ["Ga", "2h", 0.5, 0.5, 0.3004]]}}, "notes_on_the_results": {"notes": ["The magnetic order is undecided, since the lowest states are too close to rank with confidence.", "Its electrons could fill whole bands, but these overlap the next by at least 1.67 eV."]}, "run_times": {"relaxation_and_ground_state": ["The learned potential PET-OMat, first guess at the structure, which DFT may not use (10 atoms): 10 s on 4 vCPUs (AMD EPYC).", "r²SCAN single point, 5 runs (10 atoms, spin-polarised): from 10 s (64 k-points) to 21 s (507 k-points, light settings) on 4 vCPUs (AMD EPYC), summing to 87 s.", "r²SCAN single point, 13 runs (spin-polarised): from 11 s (10 atoms, 676 k-points, light settings) to 69 s (40 atoms, 128 k-points, light settings) on 16 vCPUs (AMD EPYC), summing to 6.5 min.", "r²SCAN relaxation, 3 runs (spin-polarised, 6 steps): from 14 s (10 atoms, 324 k-points) to 68 s (40 atoms, 80 k-points) on 16 vCPUs (AMD EPYC), summing to 1.8 min.", "r²SCAN single point (20 atoms, 324 k-points, spin-polarised): 2.9 min on 16 vCPUs (AMD EPYC).", "r²SCAN single point with band energies (10 atoms, 676 k-points, bands at 169 k-points, spin-polarised): 18 s on 16 vCPUs (AMD EPYC).", "Together these used 3.2 vCPU-hours."]}}